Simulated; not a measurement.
{"fragment": "CH3CCH", "formula": "C3H4", "face": "CoSi₂(111)", "about": "Part of a network of reactions for the thermal atomic layer deposition of CoSi2 on itself. The slab was cut from the crystal at rev-vdW-DF2's lattice (a = 5.349 Å), and is 10.7 Å thick, with its lowest 50% of atoms held and Si outermost. In rev-vdW-DF2 it had the lowest surface energy of 18 endings of 9 low-index faces that aren't polar, each in its smallest cell, at chemical potentials midway between those of the film's equilibria with its two neighbouring solids. In rev-vdW-DF2's tests of this slab with Cl, CO and an adatom, a finer k-mesh than the energies' moved an energy of adsorption by up to 0.02 eV (1.6%), a wider cell (where the site was the same) by 0.01 eV (1.2%), and more held layers by 0.09 eV (7.5%), where the percentages are of those energies' mean size.", "method": "Plane-wave PAW DFT. rev-vdW-DF2 made the structures and vibrations, from starts that learned potentials proposed, and r²SCAN+rVV10, optB88-vdW and RPBE are single points on those structures. optB88-vdW is close kin to rev-vdW-DF2, so their agreement shows little, and RPBE has no dispersion, so it binds large fragments too weakly. A star marks what is adsorbed. Each fragment is alone in its cell on a clean face, where a film that grows is crowded and rough. Energies are electronic, with no zero-point energy unless they say so. The slab is Co36Si72, with its lowest 54 atoms held, in a cell of 1.12 nm² by 27.5 Å, with a dipole correction. Its k-mesh is 2×2 shifted for structures and 3×3 shifted for energies, which are extrapolated from a Gaussian smearing of 0.2 eV. Each energy had a search for lower electronic states. rev-vdW-DF2's also tested for a magnet, and the other methods have spin only where it found one. Free molecules and solids were relaxed in rev-vdW-DF2 too, in cells and meshes of their own, and each method has one cutoff for them and the slab. Atoms count as bonded within 1.22 times the sum of their covalent radii plus 0.1 Å, and hollows of different stacking aren't told apart. Wavenumbers are with the slab held still, so by the reduced mass the stretch of a bond to one of its atoms is too low, by up to about half where that atom is much the lighter.", "search": "The learned potential PET-MAD relaxed 112 starts, which were made by docking it at random sites. It then tried 64 changes to the lowest. Another learned potential relaxed 144 more starts. DFT relaxed 2 of the proposed structures.", "known_errors": ["Against 9 binding energies of H, O and small molecules on Ru, Rh and Ir, derived from measurements, the mean absolute error was 0.33 eV (29% of the mean size) in rev-vdW-DF2, 0.49 (43%) in r²SCAN+rVV10, 0.33 (29%) in optB88-vdW and 0.29 (25%) in RPBE. In rev-vdW-DF2, all of them were too strong. RPBE's error is mostly that of NH₃ and two alkanes, which it binds too weakly or not at all. In rev-vdW-DF2, 7 differences between them of over 0.2 eV (0.61 on average) were 25% off, and 100% had the right sign. So rev-vdW-DF2 missed our pass mark (0.2 eV and 25%, with differences under 50% off and 85% right in sign). Trends between faces are barely tested. No measured case had a halogen, a precursor or a large ligand, or was on Mo or a compound.", "A random 75 early fragments were searched again, about three times as hard and from another seed. In rev-vdW-DF2 that found a state over 0.1 eV lower (3% of a mean formation energy) in 6 of them, by at most 0.8 eV. The larger ones among them had had about 50 to 65 starts on PET-MAD, where later ones have 112."], "adsorption_energy_eV": {"reaction": "CH3CCH(g) → CH3CCH*", "rev-vdW-DF2": -2.36, "r²SCAN+rVV10": -2.69, "optB88-vdW": -2.28, "RPBE": -1.51, "range": "1.18 eV, 53% of their mean size (0.41 eV without RPBE)", "signs": "agree"}, "formation_energy_eV": {"reaction": "3 CH4(g) → CH3CCH* + 4 H2(g)", "rev-vdW-DF2": 2.47, "r²SCAN+rVV10": 2.62, "optB88-vdW": 2.49, "RPBE": 3.46, "range": "0.99 eV, 36% of their mean size (0.15 eV without RPBE)", "signs": "agree"}, "desorption": {"about": "Whole, by detailed balance with an ideal gas, assuming that every collision sticks with no barrier, on 15 sites a nm². It may react sooner. The adsorbate's atoms vibrate harmonically on a rigid slab, with imaginary modes and those under 50 cm⁻¹ raised to that, which understates the entropy of what is loosely bound.", "°C": [200, 300, 400], "rev-vdW-DF2_zero_point_change_on_adsorbing_eV": 0.08, "free_energy_of_adsorption_at_10_Pa_eV": {"rev-vdW-DF2": [-0.99, -0.71, -0.44], "r²SCAN+rVV10": [-1.31, -1.04, -0.76], "optB88-vdW": [-0.91, -0.63, -0.36], "RPBE": [-0.14, 0.14, 0.41]}, "log10_rate_constant_per_s": {"rev-vdW-DF2": [-6.4, -2.2, 0.7], "r²SCAN+rVV10": [-9.9, -5.1, -1.7], "optB88-vdW": [-5.6, -1.5, 1.4], "RPBE": [2.7, 5.3, 7.1], "range": [12.6, 10.4, 8.8], "range_without_RPBE": [4.3, 3.6, 3.1]}}, "in_rev-vdW-DF2": {"bonded": "C to 1 Co and 1 Si (×2)", "bonds_to_the_slab_Å": {"C1–Si(s)": [1.87], "C1–Co(s)": [2.09], "C3–Si(s)": [1.9], "C3–Co(s)": [2.15]}, "own_bonds_Å": {"C1–H2": 1.1, "C1–C3": 1.41, "C3–C4": 1.51, "C4–H5": 1.1, "C4–H6": 1.1, "C4–H7": 1.1}, "bader_charge_e": -1.4, "bader_charges_e": {"C1": -0.79, "H2": 0.04, "C3": -0.71, "C4": 0.02, "H5": 0.0, "H6": 0.01, "H7": 0.03}, "work_function_eV": {"clean": 5.15, "with_it": 4.73}, "d_band_centre_of_the_bonded_atoms_when_clean_eV": -1.26, "largest_move_of_a_slab_atom_Å": 0.19, "wavenumbers_cm-1": "120 153 223 286 324 426 438 673 829 942 989 1041 1194 1299 1348 1409 1425 2915 2939 2976 2989", "poses_and_their_eV_above_it_on_the_structures_mesh": [["C to 1 Co and 1 Si (×2)", 0.0], ["C to 1 Co and 1 Si (×2)", 0.6]], "structure_Å": "C1 0.00 0.00 1.32; H2 -0.50 0.68 2.04; C3 1.40 0.01 1.39; C4 2.06 0.82 2.48; H5 1.40 1.61 2.87; H6 3.01 1.28 2.15; H7 2.32 0.15 3.32; Co(s) 0.71 0.59 -0.56; Si(s) -1.20 -0.72 0.08; Si(s) 2.58 -0.71 0.08"}, "run_times": ["a search for a fragment's poses with the learned potential PET-MAD (115 atoms): 814 s on 16 vCPUs (AMD EPYC).", "relaxations with a learned potential, and not DFT (115 atoms): 24 s on one shared H100.", "rev-vdW-DF2 relaxation of a slab, 3 runs (108 to 115 atoms): 32 to 109 s each on 16 vCPUs (AMD EPYC).", "rev-vdW-DF2 single point on a slab, with a search for lower electronic states, 3 runs (108 to 115 atoms): 19 to 433 s each on 16 vCPUs (AMD EPYC).", "r²SCAN+rVV10 single point on a slab, with a search for lower electronic states, 2 runs (108 to 115 atoms): 115 to 248 s each on 16 vCPUs (AMD EPYC, Intel Xeon).", "optB88-vdW single point on a slab, with a search for lower electronic states, 2 runs (108 to 115 atoms): 45 to 76 s each on 16 vCPUs (AMD EPYC).", "RPBE single point on a slab, with a search for lower electronic states, 2 runs (108 to 115 atoms): 34 to 90 s each on 16 vCPUs (AMD EPYC).", "rev-vdW-DF2 force constants of an adsorbate by finite differences in the DFT code, 2 runs (115 atoms): 499 to 574 s each on 16 vCPUs (AMD EPYC)."]}